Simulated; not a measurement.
{"formula": "HgZnSe2", "space_group": "Pna2_1", "property": "point defect", "of": {"defect": "Cr on Zn's site"}, "method": {"name": "r²SCAN+rVV10 supercell at one k-point, searched from several starting structures in PBEsol, corrected for its size, and set against HSE06's band edges", "program": "VASP 6.6.1, with our DFT code for the band edges and the permittivity, and pydefect 0.10.1 for the correction", "known_error": "Twenty-nine levels of Ti to Cu, nearly all in tetrahedral semiconductors, were 0.2 eV from measured ones on average, but both in gaps of over 3.5 eV were 0.8 too high; formation energies were 0.5 eV off for Schottky and Frenkel pairs, nearly all in halides, and a like calculation of neutral oxygen vacancies was 0.8 eV off."}, "notes": ["Charges from +4 to −4 were calculated, in a supercell of 48 atoms whose images lie 9.9 Å apart. There, at one mean-value k-point, away from Γ, VASP relaxed 55 defect structures with PBEsol, and then, with r²SCAN+rVV10, the best at each charge that the defect held. A relaxation stops, often at its first step in the second functional, once it is predicted to gain under 4 meV more in the first or 8 meV in the second, and that gain is counted. One that runs out of steps may have up to 50 meV left. The size correction (after Kumagai and Oba) uses a static permittivity of 13.9 to 15.2 by axis.", "The remaining notes are on the crystal's structure and ground state.", "Without spin–orbit coupling, a narrow gap in r²SCAN+rVV10 of a compound of Sb, Te, Hg or Tl can be too wide as well as too narrow."], "caution": "Some of these results are doubtful; see the notes after them.", "structure": {"cell": {"a": 7.162, "b": 8.323, "c": 6.83}, "sites": [["Hg", "4a", 0.0875, 0.1241, 0], ["Zn", "4a", 0.0788, 0.6255, 0.0027], ["Se", "4a", 0.0678, 0.6113, 0.6452], ["Se", "4a", 0.0963, 0.1387, 0.6113]], "relaxed_in": "r²SCAN+rVV10", "starting_structure": "a calculated one from the Alexandria database"}, "values": {"host_band_gap_eV": 1.07, "stable_charges": [2, 1, 0], "transition_levels": [{"charges": "+2/+1", "above_valence_band_eV": 0.22, "below_conduction_band_eV": 0.85}, {"charges": "+1/0", "above_valence_band_eV": 0.8, "below_conduction_band_eV": 0.27}], "formation_energy_with_fermi_level_at_valence_band_top_eV": {"+2": 0.23, "+1": 0.45, "0": 1.25, "-1": 2.82}, "formation_energy_with_fermi_level_in_mid_gap_eV": 0.98, "growth_for_these_energies": {"favours_the_defect": "most", "chemical_potentials_from_elements_at_0_K_eV": {"Cr": -1.42, "Zn": -1.15}, "in_equilibrium_with": ["the phases into which the crystal would decompose, in its place", "elemental Hg", "solid HgSe from the Materials Project", "solid ZnSe from the Materials Project", "solid HgCr₂Se₄ from the Materials Project"]}, "unpaired_electrons": {"+2": 2, "+1": 3, "0": 4}, "capture_of_a_carrier": {"charge_before": 0, "captures": "hole", "zero_phonon_line_eV": 0.8, "relaxation_energy_eV": 0.23, "mean_phonon_energy_meV": 18, "huang_rhys_factor": 12.6, "classical_barrier_to_nonradiative_capture_eV": 0.35, "emission_peak_if_radiative_eV": 0.57, "emission_width_at_300_K_eV": 0.26}}, "ground_state": {"method": "r²SCAN+rVV10", "program": "our DFT code", "energy_above_hull_meV_per_atom": 20, "magnetic_order": "none"}, "notes_on_the_results": {"notes": ["Aligned by the mean electrostatic potential, HSE06's valence-band top lies 0.28 eV below r²SCAN+rVV10's, and its conduction-band bottom 0.28 eV above r²SCAN+rVV10's, whose gap is 0.51 eV with the supercell's settings. These values leave out spin–orbit coupling, which narrows the ground state's gap by 0.10 eV. Unless it is said below, a deep level stays put while those edges move, so its depth changes by that edge's shift.", "At a charge of +2, with two unpaired electrons and 81% of the atoms' spin on one Cr, it has 4 Se at 2.37 Å, where Zn had 4 Se at 2.44 Å. At a charge of +1, with three unpaired electrons and 88% of the atoms' spin on one Cr, it has 4 Se at 2.43 to 2.45 Å, where Zn had 4 Se at 2.44 Å. At a charge of 0, with four unpaired electrons and 91% of the atoms' spin on one Cr, it has 4 Se at 2.46 to 2.51 Å, where Zn had 4 Se at 2.44 Å.", "These energies put the crystal 20 meV per atom above its competing phases of other formulas, which is within the functional's error, so it is taken as level with them, which narrows the chemical potentials' range or fixes them.", "At a charge of 0 the defect can capture a hole from the valence-band top, which frees 0.80 eV. The atoms then move, by 3.5 amu^½ Å in mass-weighted distance, and give 0.23 eV to phonons, so the emission peaks at 0.57 eV. Of that relaxation, 0.08 eV is the correction for the cell's size, mostly for the ions' polarisation beyond it. The motion and its forces are only those within the cell. By the forces that set off that motion, the phonons' mean energy is 18 meV, and so the Huang–Rhys factor is 13. That makes the band 0.15 eV wide at half its height in the cold, and 0.26 eV at 300 K. The two states' parabolas cross 0.35 eV up, which is the classical barrier to capture without light. Any error in HSE06's gap passes into these energies. Stiff modes rule the phonons' mean energy, so the Huang–Rhys factor is a lower bound. This isn't the light of a transition within Cr's own d or f shells, which wasn't calculated. In our tests in GaN, this method's emission peaks were 0.15 to 0.9 eV too low.", "Where Cr has a partly filled d or f shell, its levels are less sure, since r²SCAN misplaces such a shell. That near the valence-band top, and at so high a charge, (+2/+1) may not lie in the gap at all, given the error of the correction for the cell's size.", "With the Fermi level at the valence-band top, the formation energy is 1.75 eV at a charge of +4, 6.84 eV at −3 and 10.06 eV at −4. By these runs those charges are never stable, and in a larger cell the defect may not keep them.", "The level (+2/+1) lies inside r²SCAN's own valence band, and would leave the gap if it moved with that edge to HSE06's. Only the nearest neighbours are listed, so longer bonds may be left out.", "Another form of this crystal is 3 meV per atom lower, so this one may be unstable to a distortion that this supercell can't hold."]}, "run_times": {"this_property": ["Our DFT code, r²SCAN single point, 2 runs (16 atoms): 31 s (36 k-points) and 46 s (96 k-points) on 4 vCPUs (AMD EPYC).", "Our DFT code, r²SCAN single point with band energies (16 atoms, 72 k-points, bands at 93 k-points): 37 s on 16 vCPUs (AMD EPYC).", "Our DFT code, r²SCAN single point with band energies, 2 runs (16 atoms, bands at 4 k-points): 30 s (54 k-points) and 61 s (72 k-points) on 4 vCPUs (AMD EPYC).", "Our DFT code, HSE06 single point (16 atoms, 54 k-points): 2.6 min on 32 vCPUs (AMD EPYC).", "Our DFT code, r²SCAN DFPT Γ-point phonons, permittivity and Born charges with their ground state (16 atoms, 96 k-points, further k-points of its own for the field's response): 5.2 min on 16 vCPUs (AMD EPYC).", "pydefect, finite-size charge corrections, 60 runs: 1 to 3 s each on 4 vCPUs, summing to 2.2 min.", "Its runs, timed or not, include those on the perfect crystal, and any on an element, but not those behind its hull of competing phases."]}}